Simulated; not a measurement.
{"formula": "MgInAlTe4", "space_group": "I-4", "property": "relaxed structure and formation energy", "method": {"name": "r²SCAN+rVV10", "program": "dft", "known_error": "On compounds with a large volume per atom in our tests, it missed measured formation enthalpies by 0.06 eV per atom and volumes by 1.7% on average. Its competing phases and elements may have used any of our builds. Put on one zero, their energies agreed within 0.13 meV per atom in nine of ten, but about one magnetic run in fifty ended in another state."}, "notes": ["A learned potential took the relaxation's first steps, and DFT finished it. No distortion of lower symmetry was looked for, except any that an order of spins or orbitals brings, so the crystal may be unstable against one.", "The values with spin–orbit coupling rest on a further run, with no atom moved. All the others leave it out.", "The hull is built from a list of measured and predicted phases of these elements, in the same method. Most of those were relaxed by a learned potential and then loosely by DFT, which in a few left the potential's cell as it was.", "The formation energy is relative to hcp Mg, fcc In, fcc Al and trigonal Te.", "Our list of phases has no other structure of this formula, so none was compared.", "The gap in r²SCAN+rVV10 is typically 20 to 30% too narrow, by our tests.", "With spin–orbit coupling a gap in r²SCAN+rVV10 is usually too narrow, so it needn't be nearer the real one than the gap without."], "structure": {"cell": {"a": 6.198, "c": 12.212}, "sites": [["Mg", "2a", 0, 0, 0], ["In", "2c", 0, 0.5, 0.25], ["Al", "2b", 0, 0, 0.5], ["Te", "8g", 0.2144, 0.2608, 0.6303]], "relaxed_in": "r²SCAN+rVV10", "before_relaxation": {"source": "a calculated one, made by putting other elements into a structure from the Materials Project or the Crystallography Open Database and relaxing it with the learned potential PET-OMat", "space_group": "I-4", "cell": {"a": 6.274, "c": 12.431}, "sites": [["Mg", "2a", 0, 0, 0], ["In", "2c", 0, 0.5, 0.25], ["Al", "2b", 0, 0, 0.5], ["Te", "8g", 0.2151, 0.2602, 0.6294]]}}, "values": {"formation_energy_eV_per_atom": -0.65, "energy_above_hull_meV_per_atom": 0, "cohesive_energy_eV_per_atom": 3.25, "band_gap_eV": 1.75, "gap_is_direct": false, "least_direct_gap_eV": 2.0, "density_g_per_cm3": 4.79, "volume_Å3_per_atom": 33.51, "magnetic_order": "none", "formation_energy_with_spin_orbit_eV_per_atom": -0.642, "band_gap_with_spin_orbit_eV": 1.51, "least_direct_gap_with_spin_orbit_eV": 1.74, "dimensions_of_bonding": 3, "is_polar": false, "nearest_neighbours_Å": {"Al–Te": 2.63, "Mg–Te": 2.8, "In–Te": 2.81}, "neighbours": {"Mg": "4 Te at 2.80 Å [MgTe₄ tetrahedron]", "In": "4 Te at 2.81 Å [InTe₄ tetrahedron, angles 106 to 117°]", "Al": "4 Te at 2.63 Å [AlTe₄ tetrahedron, angles 105 to 112°]", "Te": "1 Al at 2.63 Å, 1 Mg at 2.80 Å and 1 In at 2.81 Å"}, "lowest_mixture_of_other_formulas": [{"formula": "MgAl2Te4", "space_group": "I-4", "share_of_atoms": 0.5, "formation_energy_eV_per_atom": -0.688, "structure_is_by_analogy": true}, {"formula": "MgIn2Te4", "space_group": "I-4", "share_of_atoms": 0.5, "formation_energy_eV_per_atom": -0.606, "structure_is_from": "the Materials Project"}], "energy_above_that_mixture_meV_per_atom": -2}, "notes_on_the_results": {"notes": ["Through its 4 Te, Mg shares corners with 4 In and 4 Al. Through its 4 Te, In shares corners with 4 Mg and 4 Al. Through its 4 Te, Al shares corners with 4 Mg and 4 In.", "No moments survive from a start with parallel spins.", "The band gap is indirect, from Γ to the zone-boundary point k = (0, 0, 1). The least direct gap lies at Γ. Here k is in the reciprocal axes of the conventional cell."]}, "run_times": {"relaxation_and_ground_state": ["r²SCAN+rVV10 single point, 3 runs (7 atoms): from 9 s (32 k-points) to 20 s (200 k-points) on 4 vCPUs (AMD EPYC), summing to 44 s.", "r²SCAN+rVV10 relaxation (7 atoms, 36 k-points, 5 steps): 15 s on 4 vCPUs (AMD EPYC).", "r²SCAN+rVV10 single point with band energies, 2 runs (7 atoms, 36 k-points): 14 s (bands at 27 k-points) and 21 s (bands at 62 k-points) on 4 vCPUs (AMD EPYC).", "r²SCAN+rVV10+SOC single point with band energies, 2 runs (7 atoms, 32 k-points): 10 s (bands at 8 k-points) and 12 s (with a search for the band edges over many further k-points) on 16 vCPUs (AMD EPYC).", "Together these used 12 vCPU-minutes."]}}